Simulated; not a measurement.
{"formula": "LaRu4As12", "space_group": "Im-3", "property": "surface energy and work function", "of": {"face": "(2 1 1)", "terminations": ["As, with LaRu (out of LaRu2) at 0.17 Å and As at 0.35 Å beneath it as cut", "Ru (out of LaRu2), with As at 0.52 Å beneath it as cut"]}, "method": {"name": "r²SCAN on a slab", "program": "dft", "known_error": "In our r²SCAN tests, work functions were 0.2 eV too low on average and up to 0.7 (37 faces of 16 crystals), and five elements' mean surface energies within 21% of measurement; compounds' are untested."}, "notes": ["The surface stress is rough: in our test on one face of a metal, it went from 0.8 to 1.9 N/m with the mesh and the thickness.", "The cut isn't flat, but goes round some atoms.", "The cut breaks 8.9 Ru–As (2.46 Å), 5.6 La–As (3.26 Å) and 4.5 As–As (2.56 Å) bonds per nm², for the two new faces together.", "The slab's two sides differ, so its energy and stress are their means, and any pair of numbers is in the order of the terminations.", "The slab is bare and stoichiometric. A learned potential (PET-OMat) chose its cut and starting positions, from which r²SCAN relaxed it, with its middle held. A reconstruction may have been missed, and no other thickness was tried."], "structure": {"cell": {"a": 8.545}, "sites": [["La", "2a", 0, 0, 0], ["Ru", "8c", 0.25, 0.25, 0.25], ["As", "24g", 0, 0.15, 0.3502]], "relaxed_in": "r²SCAN", "starting_structure": "a calculated one from the Open Quantum Materials Database", "slab": {"atoms": 51, "thickness_A": 10.5, "surface_cell": {"a": 7.4, "b": 12.09, "gamma": 90.0}}}, "values": {"mean_surface_energy_J_per_m2": 1.42, "work_function_eV": [4.29, 4.53], "mean_tensile_surface_stress_averaged_over_directions_N_per_m": 0.1, "outer_atoms_move_out_from_slab_middle_A": [{"As": -0.16}, {"Ru": -0.18}]}, "ground_state": {"method": "r²SCAN", "program": "dft", "energy_above_hull_meV_per_atom": 0, "magnetic_order": "none"}, "notes_on_the_results": {"notes": ["Another cut of this face gives 1.42 J/m², as the mean of its two sides."]}, "run_times": {"this_property": ["The learned potential PET-OMat, first guess at the structure, which DFT may not use (17 atoms): 11 s on 4 vCPUs (AMD EPYC).", "The learned potential PET-OMat, screening and relaxations of candidate slabs, 3 runs (at most 112 atoms): from 95 s (1 face) to 3.1 min (7 faces) on 16 vCPUs (AMD EPYC), summing to 6.3 min.", "r²SCAN relaxation in a fixed cell, 5 runs (cell with vacuum): from 65 s (34 atoms, 25 k-points, 7 steps) to 5.8 min (68 atoms, 15 k-points, 7 steps) on 16 vCPUs, summing to 14 min.", "r²SCAN single point, 9 runs: from 61 s (34 atoms, 64 k-points, cell with vacuum) to 3.9 min (68 atoms, 32 k-points, cell with vacuum) on 16 vCPUs, summing to 19 min.", "Together these used 10 vCPU-hours.", "These runs were for 5 cuts of its faces together."]}}